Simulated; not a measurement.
{"formula": "Cs3Pu2ZrS6", "space_group": "C2/m", "property": "band gap", "method": {"name": "HSE06, without phonons or spin–orbit coupling", "program": "dft", "known_error": "In our tests HSE06 left no gap in two magnets that are measured to have one of about 1 eV or more."}, "notes": ["The calculation keeps the crystal's symmetry, so it could miss a gap that needs orbitals or charges to order, or atoms to pair.", "The remaining notes are on the crystal's structure and ground state.", "A partly filled 5f shell has several states in r²SCAN, and a calculation can end in one that is up to 0.1 eV per atom above the lowest, with another gap and another ranking of the magnetic orders. In our tests, r²SCAN's volumes for metals with moments on plutonium ran from 6% too small to 10% too large.", "The ground state's moments on plutonium are the spins alone, without the orbital moments that spin–orbit coupling brings. The real moments on plutonium, and their order, may be quite different, and in many such metals they vanish.", "DFT can miss strong correlation in the 5f bands of plutonium, so the real states at the Fermi level may be quite different.", "r²SCAN+rVV10 can give a metal moments that are too large, or that the real one lacks, and can choose the wrong order."], "caution": "The crystal's structure or ground state is in some doubt; see the notes after the results.", "values": {"band_gap_eV": 0.0}, "structure": {"cell": {"a": 6.987, "b": 12.232, "c": 8.332, "beta": 106.47}, "sites": [["Cs", "2a", 0, 0, 0], ["Cs", "4g", 0, 0.3295, 0], ["Pu", "4h", 0, 0.1661, 0.5], ["Zr", "2d", 0, 0.5, 0.5], ["S", "4i", 0.2467, 0, 0.6842], ["S", "8j", 0.2164, 0.3444, 0.6817]], "relaxed_in": "r²SCAN+rVV10", "starting_structure": "a calculated one from the Alexandria database"}, "ground_state": {"method": "r²SCAN+rVV10", "program": "dft", "energy_above_hull_meV_per_atom": 30, "band_gap_eV": 0.0, "band_gap_with_spin_orbit_eV": 0.0, "magnetic_order": "antiferromagnetic", "kind_of_order_is_decided_in_this_method": false}, "notes_on_the_results": {"notes": ["The remaining notes are on the crystal's structure and ground state.", "The magnetic order is undecided, since the lowest states are too close to rank with confidence."]}, "run_times": {"this_property": ["HSE06 single point with band energies, 2 runs (24 atoms, 20 k-points, bands at 13 k-points, spin-polarised): 33 to 41 min each on 32 vCPUs (Intel Xeon).", "PBEsol+U single point, 3 runs (24 atoms, 9 k-points, spin-polarised): 20 s to 2.6 min each on 4 vCPUs (Intel Xeon), summing to 3.7 min.", "PBEsol+U search for the lowest filling of the orbitals (24 atoms, 9 k-points, spin-polarised, light settings): 6.8 min on 4 vCPUs (Intel Xeon).", "Together these used 40 vCPU-hours."]}}